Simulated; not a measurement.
{"formula": "CaAg6Au6", "space_group": "Immm", "property": "optical response and colour of a metal", "method": {"name": "r²SCAN", "program": "dft", "known_error": "In our tests on 21 metals, its reflectance near 633 nm missed the measured one by 4 percentage points in the median, but by 19 to 28 in copper, TiN and AuAl₂, and in an earlier test by 38 in VN."}, "notes": ["The spectrum is that of independent particles, without local fields or spin–orbit coupling. The free electrons' damping isn't calculated, but taken as 0.1 eV. The transitions between bands are smeared by 0.1 eV, and their lifetimes, which would smooth peaks and dips, are left out.", "A reflectance is a flat surface's at normal incidence, and the colour is that of its mirror reflection in daylight. They and ε are means over polarisations. The film is free-standing and has that mean ε, and the sunlight is AM1.5G. The sphere is far smaller than the wavelength, and a value for a range is a mean over photon energy.", "r²SCAN puts the filled d bands of Ag and Au too high, so any transitions from them begin too low, in a true metal by some tenths of an eV.", "The lowest plasmon is taken as the first energy at which ε₁ rises through zero with an ε₂ under 2, or under 5 if that zero is sharp."], "values": {"unscreened_plasma_energy_of_free_electrons_eV": 6.02, "least_unscreened_plasma_energy_over_polarisations_eV": 5.77, "polarisation_of_plasmon_and_onset": "none, as they are those of the mean ε", "lowest_plasmon_eV": null, "interband_onset_eV": null, "reflectance_percent": {"450 nm": 50, "550 nm": 73, "633 nm": 81, "650 nm": 81}, "permittivity_at_633_nm": {"ε1": -14, "ε2": 6.9}, "interband_ε2": {"0.5 eV": 79, "0.75 eV": 43, "1 eV": 28, "1.25 eV": 20, "1.5 eV": 12, "2 eV": 6.0, "3 eV": 5.4, "5 eV": 4.8}, "plasmonic_quality_−ε1/ε2_at_633_nm": 2.0, "colour_CIELAB": {"L*": 88, "a*": -1, "b*": 19, "C*": 19}, "sunlight_absorbed_by_an_opaque_piece_percent": 24, "daylight_through_a_10_nm_film_percent": 48, "width_of_hyperbolic_range_eV": 0.0, "absorption_of_a_small_sphere_in_water_um2_per_um3": {"400 to 700 nm": 36, "700 to 1350 nm": 2.8}, "mean_interband_ε2_from_800_to_2500_nm": 32}, "structure": {"cell": {"a": 5.485, "b": 9.506, "c": 9.537}, "sites": [["Ca", "2a", 0, 0, 0], ["Ag", "4g", 0, 0.3534, 0], ["Ag", "4h", 0, 0.2815, 0.5], ["Ag", "4i", 0, 0, 0.3539], ["Au", "4j", 0.5, 0, 0.2106], ["Au", "8k", 0.25, 0.25, 0.25]], "relaxed_in": "r²SCAN", "starting_structure": "a calculated one from the Alexandria database"}, "ground_state": {"method": "r²SCAN", "program": "dft", "energy_above_hull_meV_per_atom": 50, "magnetic_order": "none"}, "notes_on_the_results": {"notes": ["The free electrons' plasma energy is 6.02 eV (5.8 along a, 6.4 along b and 5.9 along c). The mean ε₁ first rises through zero at 6.72 eV, but with an ε₂ of 2.3 that is too damped to count as a plasmon. With such a loss a zero counts only if its width is under a fifth of its energy, and this one's width is more than that energy. The mean ε has no plasmon up to 22 eV.", "Up to 8 eV, the mean ε₂ of the transitions between bands has a local peak of 6.0 at 3.6 eV. It is already over 1 at 0.3 eV, the lowest energy that is looked at, so no onset is given.", "At 633 nm, depending on the polarisation, it reflects 80% along a, 85% along b and 77% along c, a contrast of 7 points by the unrounded values.", "The absorption of a small sphere of it in water has no strong, clear peak between 0.5 and 5 eV, but rises to 90 μm² per μm³ by 5 eV. The sphere's plasmon needs ε₁ near −3.5 and a small ε₂.", "From 6.32 eV to 6.81 eV, ε₁ is negative for one polarisation and positive for another, and that is the widest of several such stretches. But to count as hyperbolic it has to be larger in size than ε₂ in both, and no such range is 0.05 eV wide. Within that stretch it comes nearest at 6.71 eV, where ε is −0.17 + 2.1i along a, 0.17 + 2.3i along b and −0.01 + 2.6i along c."]}, "run_times": {"this_property": ["r²SCAN single point with independent-particle optics (13 atoms, 256 k-points, 128-point k-mesh for the optics, 198 bands, k·p interpolation between the k-points): 7.6 min on 4 vCPUs (Intel Xeon)."]}}